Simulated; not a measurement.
{"material": "amorphous SiO₂/largely crystalline HfO₂ with an oxide layer of 75% Ta and 25% Y", "family": "dipole layers between amorphous silica and largely crystalline hafnia", "design": {"dopant": "Ta", "codopant": "Y", "share": 25}, "added_cations_1e14_per_cm2": {"Ta": 5.44, "Y": 1.81}, "method": "Learned potentials made this structure. NEP89 quenched the two films, and PET-MAD relaxed them, and then, with every mass set to 25 u, melted the middle of the stack at 5000 K, held it at 3200 K for 4.5 ps, cooled it to 1400 K in 9 ps and then to 100 K, and relaxed it. r²SCAN at 500 eV (PAW, Γ point, dipole correction) then relaxed it for up to 12 steps, towards 0.12 eV/Å. Atoms tagged 0 stayed where the potentials put them, and those tagged 2 moved as one body. The undoped stacks' and crystalline oxides' values were calculated beforehand in the DFT code, with the same PAW files. A threshold shift is the vacuum step of a blank, which is the same stack with a layer of HfO₂, less this stack's.", "check_against_measurements": "This method missed its check: for six elements, differences between mean shifts were 0.32 V off, where 0.25 was allowed and predicting no change gives 0.44. That supports a large change's direction, and not its size. The other quantities are unchecked. Measured with Y alone, in other stacks: −0.14 V for 0.1 nm of its oxide, and −0.22 V for 0.7 nm (Zheng et al., IEEE Transactions on Electron Devices, 2022).", "limits": "There is no silicon channel, gate metal or fixed charge, and the layer was put at the interface by hand. The potentials have no explicit long-range electrostatics. PET-MAD's energies favour large dipoles more than r²SCAN's do, so it probably exaggerates differences between layers. The slab's free faces can set its gap. The melt's height is fixed by an assumed volume for each oxide, which the added thickness mostly repeats.", "note": "This is one small glass. Its step scatters from glass to glass by 0.6 to 1.2 V, depending on the layer, so only the mean of many is a prediction. A state's shares are as the DFT code divides it among the atoms, and another division would give other shares.", "zero_of_the_shifts": "The blank only adds HfO₂ to HfO₂, which should shift nothing, yet its vacuum step lies 0.26 ± 0.05 V from that of the stack with no layer, for an unknown cause. So the zero of these shifts is unsure by about that much, and those from the blank were mostly more negative than the measured ones. This layer's mean shift is negative from the blank and positive from the stack with no layer, so the calculation doesn't show which way it moves a threshold.", "threshold_shift_of_all_cells_V": {"mean": -0.207, "standard_error": 0.069, "cells": 126, "mean_from_the_stack_with_no_layer": 0.056}, "r2SCAN": {"vacuum_step_hafnia_less_silica_eV": -3.002, "slab_gap_eV": 0.916, "highest_filled_state_shares": {"O": 0.93, "Si": 0.07, "Hf": 0.0, "Y": 0.0, "Ta": 0.0}, "lowest_empty_state_shares": {"O": 0.34, "Si": 0.0, "Hf": 0.05, "Y": 0.0, "Ta": 0.6}, "threshold_shift_V": 1.414, "largest_force_left_eV_per_angstrom": 0.3, "dopants": {"Ta": {"effective_coordination_number": 4.52, "oxygen_bond_angstrom": 1.912, "share_of_its_oxygens_on_Si": 0.05, "share_of_its_oxygens_on_Hf": 0.55}, "Y": {"effective_coordination_number": 4.62, "oxygen_bond_angstrom": 2.233, "share_of_its_oxygens_on_Si": 0.44, "share_of_its_oxygens_on_Hf": 0.11}}, "Si_O_Si_bridges": 46, "oxygens_on_one_Si": 4, "O_O_bonds": 0}, "structure_from_the_learned_potentials": {"cell_angstrom": [10.5, 10.5, 30.0], "elements": "O Si O O Si O O O O O O O Si Si O O Si Si O O Si O O O O O O Si Si O Si Si O Si Si Si O Si O O O Si Si O O O O O Si Si O O Si Si O O O O O O Si O O O O Si O O O O Si O O O O Hf O O Hf O O O O O O O Hf O O O O O O Hf O O O O Hf O O O Hf Hf O O Hf Hf O O O O O O O O Hf O Hf O Hf Hf O Hf O Hf O Hf O Hf Hf O Hf O O Hf O Hf Hf O O Hf O Hf O O Y O O O O Ta O O Ta Ta O Y O O O O Ta O Ta O O O O Ta", "tags": "11101010001001110000010010011111101100010101111100010010000101001011001012222211221111222121212211221211112221111112122212222121211121212221121111111111111111111111111111", "positions_angstrom": [[1.769, 3.244, 10.199], [2.179, 8.235, 12.08], [10.099, 2.191, 11.437], [10.174, 3.996, 5.423], [5.978, 1.713, 12.007], [6.128, 1.006, 5.901], [5.722, 1.587, 10.428], [4.032, 7.667, 8.524], [0.287, 7.834, 7.739], [8.171, 8.088, 8.088], [5.364, 4.418, 16.95], [9.475, 1.37, 5.814], [5.433, 10.312, 6.795], [3.233, 3.222, 9.385], [9.831, 8.553, 10.092], [9.062, 10.341, 11.817], [9.619, 8.668, 8.489], [2.504, 10.096, 7.057], [2.319, 4.42, 5.801], [2.261, 8.677, 6.255], [0.765, 8.012, 6.194], [6.731, 7.034, 10.104], [1.303, 0.606, 6.684], [10.314, 9.224, 5.584], [9.274, 7.844, 12.667], [5.412, 8.695, 6.478], [7.575, 3.194, 5.725], [1.768, 5.288, 13.262], [4.895, 9.344, 12.028], [4.105, 3.964, 10.555], [6.353, 6.638, 11.621], [8.738, 1.314, 11.266], [9.996, 4.363, 10.088], [4.936, 7.294, 7.22], [4.401, 4.297, 12.071], [0.45, 3.51, 11.037], [6.409, 2.52, 8.027], [6.594, 1.3, 9.088], [6.242, 6.45, 7.667], [3.57, 1.775, 8.919], [8.523, 5.543, 8.647], [9.867, 8.952, 11.684], [10.264, 0.127, 6.468], [8.115, 1.235, 9.747], [0.62, 4.516, 12.369], [3.5, 8.917, 12.759], [5.001, 5.814, 12.008], [6.019, 8.138, 12.436], [9.132, 2.937, 6.131], [0.816, 5.0, 6.055], [6.099, 10.469, 8.278], [2.457, 7.936, 10.523], [6.217, 2.586, 6.402], [9.75, 4.507, 8.521], [1.886, 6.814, 12.785], [9.269, 3.171, 7.736], [0.504, 5.069, 7.653], [4.152, 6.164, 6.344], [0.719, 6.55, 5.491], [4.594, 9.387, 10.448], [3.755, 4.588, 6.574], [3.133, 4.459, 13.115], [2.544, 9.824, 8.649], [3.454, 4.271, 8.138], [0.915, 9.218, 12.163], [7.463, 6.754, 8.66], [5.253, 3.02, 12.656], [7.572, 1.888, 12.256], [3.888, 0.28, 6.654], [4.923, 3.544, 6.076], [3.401, 8.758, 9.503], [9.679, 10.195, 7.931], [1.401, 0.64, 20.787], [2.782, 2.402, 22.557], [0.056, 2.394, 22.752], [4.186, 7.643, 23.047], [2.814, 0.645, 24.508], [8.066, 0.646, 24.508], [10.404, 4.157, 19.142], [0.92, 2.31, 15.647], [0.05, 5.89, 22.756], [8.06, 4.144, 24.523], [8.259, 4.301, 16.853], [4.034, 5.829, 18.985], [3.981, 2.523, 18.935], [3.932, 7.657, 20.872], [9.433, 4.14, 23.047], [2.81, 4.142, 24.518], [0.375, 0.639, 24.567], [6.521, 0.384, 17.288], [2.773, 5.888, 22.56], [7.308, 6.208, 15.023], [8.023, 5.888, 22.562], [7.865, 5.868, 20.493], [8.033, 2.404, 22.562], [0.056, 9.388, 22.748], [6.613, 0.785, 20.59], [9.321, 5.879, 19.066], [1.524, 2.393, 24.139], [8.063, 7.641, 24.513], [1.363, 6.037, 18.648], [5.621, 7.648, 24.577], [5.274, 7.51, 19.06], [10.399, 0.603, 19.43], [6.663, 5.756, 18.767], [1.01, 9.396, 18.993], [4.186, 4.144, 23.047], [6.775, 2.396, 24.144], [5.302, 9.393, 22.755], [10.273, 0.472, 17.31], [9.086, 0.605, 20.944], [9.196, 4.149, 20.909], [1.391, 7.543, 20.657], [3.919, 4.129, 20.917], [6.662, 7.524, 20.603], [0.371, 7.642, 24.572], [5.219, 4.124, 19.198], [5.626, 0.644, 24.57], [9.438, 7.639, 23.044], [5.619, 4.144, 24.576], [7.552, 9.433, 20.487], [4.192, 0.646, 23.043], [2.811, 7.641, 24.514], [6.77, 5.894, 24.147], [5.307, 2.397, 22.754], [7.782, 2.468, 20.453], [5.299, 5.896, 22.761], [2.579, 9.312, 20.404], [2.78, 9.392, 22.559], [2.645, 5.879, 20.428], [10.467, 7.634, 19.211], [9.312, 2.413, 19.029], [1.522, 9.389, 24.139], [3.37, 0.484, 17.391], [8.032, 9.392, 22.56], [2.623, 2.305, 20.406], [0.368, 4.14, 24.573], [9.443, 0.641, 23.042], [6.773, 9.393, 24.141], [3.905, 0.517, 20.622], [4.593, 9.226, 15.449], [1.519, 5.888, 24.143], [9.17, 7.781, 20.805], [5.309, 0.873, 18.915], [7.504, 5.705, 12.17], [8.147, 9.228, 15.664], [6.42, 8.218, 14.913], [1.109, 5.484, 14.769], [8.741, 9.644, 18.763], [3.554, 8.663, 18.537], [6.638, 4.196, 20.726], [8.274, 0.024, 16.912], [0.32, 4.332, 17.093], [2.674, 7.214, 16.383], [1.528, 1.058, 16.841], [9.546, 3.202, 15.906], [5.465, 0.25, 12.625], [9.04, 5.892, 13.449], [10.386, 7.358, 16.971], [9.272, 3.859, 14.303], [1.703, 9.891, 15.872], [5.915, 9.403, 19.227], [3.246, 9.086, 16.632], [5.938, 7.349, 16.999], [6.772, 5.525, 16.768], [1.449, 4.077, 20.384], [8.537, 1.619, 15.88], [1.361, 1.997, 18.613], [6.506, 2.538, 18.832], [1.16, 6.13, 16.644]]}, "structure_after_r2SCAN": {"cell_angstrom": [10.5, 10.5, 30.0], "elements": "O Si O O Si O O O O O O O Si Si O O Si Si O O Si O O O O O O Si Si O Si Si O Si Si Si O Si O O O Si Si O O O O O Si Si O O Si Si O O O O O O Si O O O O Si O O O O Si O O O O Hf O O Hf O O O O O O O Hf O O O O O O Hf O O O O Hf O O O Hf Hf O O Hf Hf O O O O O O O O Hf O Hf O Hf Hf O Hf O Hf O Hf O Hf Hf O Hf O O Hf O Hf Hf O O Hf O Hf O O Y O O O O Ta O O Ta Ta O Y O O O O Ta O Ta O O O O Ta", "tags": "11101010001001110000010010011111101100010101111100010010000101001011001012222211221111222121212211221211112221111112122212222121211121212221121111111111111111111111111111", "positions_angstrom": [[1.644, 2.962, 9.732], [2.18, 8.133, 12.069], [10.156, 2.058, 11.316], [10.174, 3.996, 5.423], [6.047, 1.639, 12.012], [6.128, 1.006, 5.901], [5.774, 1.569, 10.45], [4.032, 7.667, 8.524], [0.287, 7.834, 7.739], [8.171, 8.088, 8.088], [6.323, 4.11, 16.646], [9.475, 1.37, 5.814], [5.433, 10.312, 6.795], [3.253, 3.05, 9.221], [9.846, 8.481, 10.097], [9.06, 10.24, 11.835], [9.619, 8.668, 8.489], [2.504, 10.096, 7.057], [2.319, 4.42, 5.801], [2.261, 8.677, 6.255], [0.765, 8.012, 6.194], [6.804, 7.058, 10.101], [1.303, 0.606, 6.684], [10.314, 9.224, 5.584], [9.15, 7.724, 12.625], [5.412, 8.695, 6.478], [7.575, 3.194, 5.725], [1.971, 5.114, 13.113], [4.892, 9.277, 12.058], [3.827, 3.717, 10.624], [6.301, 6.597, 11.542], [8.769, 1.21, 11.227], [9.999, 4.337, 10.125], [4.936, 7.294, 7.22], [4.469, 4.188, 11.971], [0.555, 3.306, 10.808], [6.409, 2.52, 8.027], [6.594, 1.3, 9.088], [6.242, 6.45, 7.667], [3.796, 1.687, 8.799], [8.523, 5.543, 8.647], [9.85, 8.848, 11.683], [10.264, 0.127, 6.468], [8.127, 1.163, 9.731], [0.989, 4.274, 12.106], [3.5, 8.791, 12.777], [4.951, 5.728, 11.675], [6.03, 8.062, 12.369], [9.132, 2.937, 6.131], [0.816, 5.0, 6.055], [6.099, 10.469, 8.278], [2.428, 7.941, 10.502], [6.217, 2.586, 6.402], [9.75, 4.507, 8.521], [1.857, 6.66, 12.678], [9.269, 3.171, 7.736], [0.504, 5.069, 7.653], [4.152, 6.164, 6.344], [0.719, 6.55, 5.491], [4.576, 9.355, 10.483], [3.755, 4.588, 6.574], [3.401, 4.435, 13.195], [2.544, 9.824, 8.649], [3.454, 4.271, 8.138], [0.87, 9.047, 12.253], [7.463, 6.754, 8.66], [5.404, 3.009, 12.606], [7.648, 1.787, 12.264], [3.888, 0.28, 6.654], [4.923, 3.544, 6.076], [3.399, 8.761, 9.497], [9.679, 10.195, 7.931], [2.374, 0.335, 20.478], [3.754, 2.07, 22.238], [1.029, 2.061, 22.433], [5.159, 7.311, 22.728], [3.787, 0.313, 24.189], [9.038, 0.313, 24.19], [11.378, 3.791, 18.845], [1.793, 2.063, 15.288], [1.022, 5.558, 22.438], [9.032, 3.812, 24.204], [9.265, 4.143, 16.576], [5.022, 5.512, 18.682], [4.968, 2.202, 18.617], [4.911, 7.344, 20.554], [10.406, 3.808, 22.729], [3.783, 3.81, 24.199], [1.348, 0.306, 24.248], [7.473, 0.114, 16.959], [3.746, 5.556, 22.241], [8.234, 5.945, 14.734], [8.996, 5.556, 22.243], [8.822, 5.536, 20.183], [9.005, 2.072, 22.243], [1.029, 9.056, 22.43], [7.573, 0.469, 20.287], [10.327, 5.53, 18.836], [2.496, 2.061, 23.821], [9.035, 7.309, 24.194], [2.34, 5.77, 18.339], [6.594, 7.316, 24.258], [6.255, 7.204, 18.72], [11.392, 0.283, 19.105], [7.649, 5.43, 18.464], [1.971, 9.053, 18.731], [5.159, 3.812, 22.728], [7.747, 2.064, 23.826], [6.275, 9.061, 22.437], [11.302, 0.123, 16.981], [10.07, 0.269, 20.632], [10.163, 3.789, 20.614], [2.381, 7.209, 20.403], [4.901, 3.802, 20.598], [7.642, 7.208, 20.274], [1.344, 7.309, 24.253], [6.209, 3.804, 18.872], [6.598, 0.312, 24.251], [10.41, 7.307, 22.726], [6.592, 3.812, 24.257], [8.513, 9.128, 20.167], [5.164, 0.314, 22.725], [3.783, 7.309, 24.196], [7.742, 5.561, 23.829], [6.28, 2.065, 22.436], [8.755, 2.134, 20.14], [6.272, 5.564, 22.442], [3.566, 8.981, 20.081], [3.753, 9.06, 22.24], [3.626, 5.554, 20.103], [11.44, 7.306, 18.978], [10.279, 2.067, 18.725], [2.495, 9.056, 23.821], [4.326, 0.151, 17.084], [9.005, 9.059, 22.241], [3.603, 1.978, 20.075], [1.341, 3.808, 24.255], [10.416, 0.308, 22.723], [7.745, 9.061, 23.823], [4.874, 0.187, 20.307], [5.567, 8.825, 15.122], [2.491, 5.556, 23.825], [10.127, 7.48, 20.519], [6.282, 0.559, 18.577], [7.392, 5.676, 12.23], [9.109, 9.076, 15.312], [7.497, 7.976, 14.384], [1.32, 5.152, 14.622], [9.673, 9.403, 18.438], [4.5, 8.308, 18.18], [7.609, 3.868, 20.426], [9.242, -0.199, 16.613], [1.288, 4.023, 16.856], [3.422, 6.952, 15.965], [2.475, 0.809, 16.453], [10.462, 3.097, 15.49], [5.472, 0.198, 12.624], [9.327, 5.469, 12.823], [11.202, 7.137, 16.829], [9.756, 3.585, 13.925], [2.719, 9.685, 15.458], [6.873, 9.1, 18.915], [4.196, 8.786, 16.274], [6.918, 7.068, 16.731], [7.694, 5.268, 16.456], [2.438, 3.756, 20.065], [9.554, 1.48, 15.729], [2.343, 1.693, 18.291], [7.496, 2.223, 18.52], [1.929, 5.904, 16.378]]}, "run_times": ["melt and quench of 2 cells with the learned potential PET-MAD, 64 runs (170 atoms): 2,291 to 6,774 s each on 4 vCPUs (AMD EPYC, Intel Xeon).", "r²SCAN relaxation, 128 runs (170 atoms): 118 to 1,296 s each on 16 vCPUs (AMD EPYC, Intel Xeon).", "HSE06 single point, 4 runs (170 atoms): 442 to 1,157 s each on 16 vCPUs (AMD EPYC)."]}